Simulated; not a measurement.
{"formula": "TlAgAu2F8", "space_group": "I-4", "property": "effective masses", "method": {"name": "r²SCAN without spin–orbit coupling or phonons, as the bare bands' conductivity masses, averaged over each edge's carriers at 300 K", "program": "The DFT code and BoltzTraP2 26.3.1"}, "notes": ["A carrier's mass is the harmonic mean over directions.", "The distance to the next band is the least at one k-point, among the states within 0.1 eV of the edge.", "Values are capped at 50 mₑ. A heavier mass is only rough, and the interpolation's noise can make it far too light.", "Coordinates of k are in the reciprocal axes of the conventional cell.", "The remaining notes are on the crystal's structure and ground state.", "r²SCAN puts Cu's and Ag's filled d levels too high, so such a compound's gap is typically 1 to 2 eV too narrow, and can close."], "caution": "Some of these results are doubtful; see the notes after them.", "values": {"electron_mass_mₑ": 3.3, "electron_masses_by_direction_mₑ": {"in the ab plane": 2.2, "along c": "over 50"}, "electron_density_of_states_mass_mₑ": 6.8, "effective_density_of_conduction_states_at_300_K_per_cm3": 4.4e+20, "conduction_bottom_at": "zone-boundary point k = (0.5, 0.5, 0.5)", "distance_to_the_next_conduction_band_eV": 0.88, "hole_mass_mₑ": 3.8, "hole_masses_by_direction_mₑ": {"in the ab plane": 2.6, "along c": 43}, "hole_density_of_states_mass_mₑ": 14, "effective_density_of_valence_states_at_300_K_per_cm3": 1.3e+21, "valence_top_at": "zone-boundary point k = (0.5, 0, 0.5)", "distance_to_the_next_valence_band_eV": 0.03}, "structure": {"cell": {"a": 6.061, "c": 10.113}, "sites": [["Tl", "2a", 0, 0, 0], ["Ag", "2c", 0, 0.5, 0.25], ["Au", "2b", 0, 0, 0.5], ["Au", "2d", 0, 0.5, 0.75], ["F", "8g", 0.0712, 0.3099, 0.492], ["F", "8g", 0.1695, 0.7755, 0.7542]], "relaxed_in": "r²SCAN", "starting_structure": "a calculated one from the Alexandria database"}, "ground_state": {"method": "r²SCAN", "program": "dft", "energy_above_hull_meV_per_atom": 57, "magnetic_order": "none"}, "notes_on_the_results": {"notes": ["Electrons, whose edge lies at the zone-boundary point k = (0.5, 0.5, 0.5): 2.18 mₑ in the ab plane and 520 along c, with a harmonic mean of 3.27. Their density-of-states mass, with all bands and valleys, is 6.79 mₑ. At the edge's own wavevector, the next band lies 1.20 eV higher. Among the states within 0.1 eV of the edge, that vertical distance falls to about 0.88 eV.", "The gap of these bands, 1.76 eV, is well under HSE06's with spin–orbit coupling, 3.03, so their edges may be other states than the real ones, or have other shapes."], "on_the_method": {"known_error": "We have no test on bands as narrow as its electrons' and holes', whose masses depend strongly on the functional, and whose real carriers often hop as small polarons."}}, "run_times": {"this_property": ["r²SCAN single point with band energies, 2 runs (12 atoms, 4×4×4 k-mesh): 11 s (bands at 1 k-point) and 22 s (bands at 48 k-points) on 4 vCPUs (Intel Xeon).", "r²SCAN single point with band energies, 4 runs (12 atoms, 4×4×4 k-mesh): from 16 s (bands at 263 k-points) to 37 s (bands at 286 k-points) on 16 vCPUs (Intel Xeon), summing to 1.7 min.", "BoltzTraP2, band interpolation and Boltzmann transport (12 atoms, 5 bands, 557 irreducible k-points): 7 s on 4 vCPUs (AMD EPYC).", "Together these used 30 vCPU-minutes."]}}